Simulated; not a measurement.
{"formula": "LiIn2NpBr6", "space_group": "P2_1/c", "property": "magnetic ground state among collinear orders", "method": {"name": "r²SCAN+U (U = 1 eV on Np)", "program": "dft", "known_error": "Our tests don't give its error for the magnetic order of a compound of Np or Pu, and it can choose the wrong order, or give one to a crystal that really has none."}, "notes": ["The moments are spins alone, and a site's is that within a sphere whose radius is about 0.4 of its atom's shortest bond.", "The values with spin–orbit coupling rest on a further run, with no atom moved and the spins started along c. All the others leave it out. A small change in an actinide's spin doesn't show that the coupling matters little.", "The moments on neptunium are the spins alone, without the orbital moment, which opposes the spin and is usually as large or larger. The real moments on neptunium, and their order, may be quite different, or they may vanish.", "With spin–orbit coupling a gap in r²SCAN+U is usually too narrow, so it needn't be nearer the real one than the gap without."], "caution": "Some of these results are doubtful; see the notes after them.", "structure": {"cell": {"a": 7.466, "b": 7.996, "c": 13.142, "beta": 124.13}, "sites": [["Li", "2a", 0, 0, 0], ["In", "4e", 0.2246, 0.0801, 0.749], ["Np", "2d", 0.5, 0, 0.5], ["Br", "4e", 0.135, 0.1997, 0.451], ["Br", "4e", 0.2626, 0.6906, 0.4552], ["Br", "4e", 0.3421, 0.023, 0.2421]], "relaxed_in": "r²SCAN+U (U = 1 eV on Np)", "starting_structure": "a calculated one from the Alexandria database"}, "values": {"magnetic_order": "ferromagnetic", "kind_of_order_is_decided_in_this_method": false, "net_moment_μB_per_formula_unit": 4.0, "magnetisation_T": 0.14, "site_moments_μB": {"Np": 3.77}, "with_spin_orbit": {"sizes_of_spin_moments_μB": {"Np": 3.65}, "net_spin_moment_μB_per_formula_unit": 3.88}, "without_it_on_the_same_k_points": {"sizes_of_spin_moments_μB": {"Np": 3.77}, "net_spin_moment_μB_per_formula_unit": 4.0}, "list_of_orders": [{"order": "parallel spins", "energy_meV_per_magnetic_atom": 0}, {"order": "spins opposed in all of the Np–Np pairs at 7.47 Å and none at 7.69 Å", "energy_meV_per_magnetic_atom": 0.1}, {"order": "spins opposed in all of the Np–Np pairs at 7.47 Å and all at 7.69 Å", "energy_meV_per_magnetic_atom": 0.1}, {"order": "spins opposed in none of the Np–Np pairs at 7.47 Å and half at 7.69 Å", "energy_meV_per_magnetic_atom": 0.1}]}, "ground_state": {"method": "r²SCAN+U", "program": "dft", "energy_above_hull_meV_per_atom": 36}, "notes_on_the_results": {"notes": ["By their coarse meshes of k-points, the list's energies can be several meV off.", "The magnetic order is undecided, since the lowest states are too close to rank with confidence. One of them has opposed spins and no net moment, and the values are for another. The spins lie 7.5 Å or more apart and hardly couple, so they would be paramagnetic at all but the lowest temperatures.", "This is the lowest state found from six collinear starts. The list's distances and energies, per Np, are from rougher runs with fewer k-points, on the structure relaxed from parallel spins. In the rougher runs, an opposed order at +0.1 meV per Np has a gap in r²SCAN+U that is 0.07 eV wider than parallel spins'. The list leaves out further states, from +0.2 up.", "The electrons with a U may settle in several states, and this is the lowest that a search found in this cell."]}}